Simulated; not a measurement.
{"formula": "CuHgUI6", "space_group": "C2", "property": "orbital make-up of the electronic states", "method": {"name": "r²SCAN+rVV10, with Löwdin's projections of the states", "program": "our DFT code", "known_error": "In our tests on 61 crystals, our DFT code and VASP agreed within 0.05 eV on a centre and 1 point on a share nine times in ten, but another choice of orbitals often changes a share by 10 to 60% of itself, and typically moves a centre by 0.1 eV, or by 0.3 for an early metal's d and 0.7 for a metal's p."}, "notes": ["Our DFT code projects the states on free atoms' orbitals, made orthogonal by Löwdin's method, and our own script averages over energy, so counts and shares are approximate.", "A shell's centre is the mean energy of the middle 80% of its filled states, over all its element's atoms, and its marks are the means around their 10% and 90% points. Its count includes its share of the bonds, so a formally empty shell has one too.", "Energies are from the Fermi level, and states are counted down to −12 eV, or −17 for Hg 5d, U 6d and I 5p. A shell may have gaps between its marks, so its centre is a mean and needn't be a level. Weight in a distant band can pull a mark far out, and the centre too.", "In reality the 5f states of U are much changed by spin–orbit coupling and by correlation, which are left out, so their figures are only a rough guide.", "Densities of states are of both spins, and are converged to about 5%, except beside narrow peaks and in dips. Those at the Fermi level are averaged over about 0.1 eV, so beside a steep edge they take in its tail.", "The rest of the states lies in shells that aren't named, such as most elements' outer s, or in no orbital, as between the atoms. Most metals' empty p shells aren't projected on, so their neighbours' counts and shares take in part of that weight.", "The d shell of U is wide enough to take in part of the neighbours' states, so its weight in the filled states and at the Fermi level can be too high.", "These states are calculated without spin–orbit coupling, which would split Hg 5d and I 5p.", "The remaining notes are on the crystal's structure and ground state.", "r²SCAN binds monovalent Cu in halides too weakly against divalent Cu and the metal, by 0.3 to 0.5 eV for each Cu atom in our tests against measurement. So it makes the real CuCl, CuBr and CuI unstable, and halides with less Cu too stable.", "A partly filled 5f shell has several states in r²SCAN, and a calculation can end in one that is up to 0.1 eV per atom above the lowest, with another gap and another ranking of the magnetic orders.", "The ground state's moments on uranium are the spins alone, without the orbital moments that spin–orbit coupling brings. The real moments on uranium, and their order, may be quite different, or they may vanish.", "r²SCAN puts the filled 5f levels of uranium too high and the empty ones too low, which can close a gap.", "Without a U, r²SCAN+rVV10 can turn an insulating oxide or halide with moments into a metal.", "r²SCAN+rVV10 can give a metal moments that are too large, or that the real one lacks, and can choose the wrong order."], "caution": "Some of these results are doubtful; see the notes after them.", "structure": {"cell": {"a": 7.173, "b": 13.432, "c": 7.007, "beta": 88.08}, "sites": [["Cu", "2a", 0, 0, 0], ["Hg", "2b", 0, 0.2756, 0.5], ["U", "2a", 0, 0.5831, 0], ["I", "4c", 0.183, 0.0783, 0.7205], ["I", "4c", 0.172, 0.749, 0.7471], ["I", "4c", 0.22, 0.4202, 0.7828]], "relaxed_in": "r²SCAN+rVV10", "starting_structure": "a calculated one from the Alexandria database"}, "values": {"filled_shells": {"Cu 3d": {"electrons_per_atom": 9.8, "centre_eV": -1.84, "lower_mark_eV": -3.3, "upper_mark_eV": -1.0}, "Hg 5d": {"electrons_per_atom": 10.0, "centre_eV": -6.95, "lower_mark_eV": -7.2, "upper_mark_eV": -6.6}, "U 6d": {"electrons_per_atom": 2.1, "centre_eV": null, "lower_mark_eV": null, "upper_mark_eV": -1.8}, "U 5f": {"electrons_per_atom": 3.1, "centre_eV": -0.45, "lower_mark_eV": -2.2, "upper_mark_eV": -0.1}, "I 5p": {"electrons_per_atom": 5.3, "centre_eV": -2.84, "lower_mark_eV": -4.5, "upper_mark_eV": -1.4}}, "states_at_the_fermi_level_per_eV_per_atom": 0.17, "mean_states_per_eV_per_atom_in_ranges_from_the_fermi_level": {"−1.5 to 0 eV": 0.79, "−0.3 to 0 eV": 1.06, "0 to 0.3 eV": 0.18, "0 to 1.5 eV": 0.23}, "shares_at_the_fermi_level_percent": {"U 5f": 65, "I 5p": 18, "Cu 3d": 4, "U 6d": 2, "the rest": 12}, "states_at_the_fermi_level_per_eV_per_atom_of_its_element": {"Cu 3d": 0.058, "Hg 5d": 0.002, "U 6d": 0.026, "U 5f": 0.97, "I 5p": 0.044}}, "ground_state": {"method": "r²SCAN+rVV10", "program": "our DFT code", "energy_above_hull_meV_per_atom": 96, "magnetic_order": "antiferromagnetic"}, "notes_on_the_results": {"notes": ["Part of U 6d lies far down, among the s bands, which pull its lower mark down to −13.0 eV, and can pull its centre too, which comes out at −4.34 eV, so neither is given as a value.", "Averaged over about 0.1 eV, the curve that gives the ranges' means has 0.286 at its own Fermi level, so the figures at the Fermi level depend much on how the states are smeared and sampled.", "Within 1.5 eV of the Fermi level the density of states, per eV and atom and averaged over about 0.1 eV, is highest (2.08) at the lower end of that range. Unaveraged, it is under 0.002, as in a gap or a very light band, from about +0.80 to +1.40 eV.", "The remaining notes are on the crystal's structure and ground state.", "The crystal's relaxation moved far from the starting structure.", "The crystal's strongest bonds, judged by their lengths, formed chains before its relaxation, and now form a three-dimensional network.", "Spin–orbit coupling takes the ground state's density of states at the Fermi level from 0.17 to 0.25 per eV per atom."]}, "run_times": {"this_property": ["Our DFT code, r²SCAN+rVV10 single point with density of states (18 atoms, 75 k-points, 540-point k-mesh for the density of states, spin-polarised): 6.7 min on 16 vCPUs (AMD EPYC)."]}}